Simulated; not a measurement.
{"formula": "LaMn2SiN", "space_group": "Cmcm", "property": "band gap", "method": {"name": "HSE06, without phonons or spin–orbit coupling", "program": "dft", "known_error": "In our tests on 44 magnetic insulators of 3d metals, HSE06 missed the measured gap, mostly an edge of absorption, by 0.7 eV on average, and was usually too wide."}, "notes": ["HSE06 can hold up moments and open a false gap in a compound that is really a metal, as many with one d electron or a mixed valence are.", "Coordinates of k are in the reciprocal axes of the conventional cell.", "The remaining notes are on the crystal's structure and ground state.", "r²SCAN can choose the wrong magnetic order, or give one to a crystal that really has none."], "caution": "The crystal's structure or ground state is in some doubt; see the notes after the results.", "structure": {"cell": {"a": 3.879, "b": 11.38, "c": 7.267}, "sites": [["La", "4c", 0, 0.4565, 0.25], ["Mn", "8f", 0, 0.1646, 0.0574], ["Si", "4c", 0, 0.731, 0.25], ["N", "4a", 0, 0, 0]], "relaxed_in": "r²SCAN", "starting_structure": "a calculated one, made by putting other elements into a structure from the Materials Project or the Crystallography Open Database and relaxing it with the learned potential PET-OMat"}, "values": {"band_gap_eV": 0.14, "gap_type": "direct", "valence_top_at": "zone-boundary point k = (0, 1, 0)", "conduction_bottom_at": "zone-boundary point k = (0, 1, 0)", "least_direct_gap_eV": 0.14}, "ground_state": {"method": "r²SCAN", "program": "dft", "energy_above_hull_meV_per_atom": 0, "band_gap_eV": 0.07, "magnetic_order": "antiferromagnetic"}, "notes_on_the_results": {"notes": ["The remaining notes are on the crystal's structure and ground state.", "Calculated moments can open a gap as narrow as this crystal's in one that is really a metal, as r²SCAN's do in TaSe₂, though a real gap may also be wider."]}, "run_times": {"this_property": ["HSE06 single point with band energies, 3 runs (10 atoms, 48 k-points, spin-polarised): from 53 s to 1.8 min (both of those: bands at 4 k-points) on 16 vCPUs (Intel Xeon), summing to 3.9 min.", "PBEsol+U single point, 2 runs (10 atoms, 24 k-points, spin-polarised): 14 to 15 s each on 4 vCPUs (Intel Xeon Platinum 8259CL).", "PBEsol+U search for the lowest filling of the orbitals (10 atoms, 24 k-points, spin-polarised, light settings): 56 s on 4 vCPUs (AMD EPYC 7R43).", "HSE06 single point (10 atoms, 48 k-points, spin-polarised): 97 s on 16 vCPUs (Intel Xeon).", "Together these used 94 vCPU-minutes."]}}